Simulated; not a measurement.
{"formula": "ScRhAl2", "space_group": "Pnma", "property": "orbital make-up of the electronic states", "method": {"name": "r²SCAN, with Löwdin's projections of the states", "program": "our DFT code", "known_error": "In our tests on 61 crystals, our DFT code and VASP agreed within 0.05 eV on a centre and 1 point on a share nine times in ten, but another choice of orbitals often changes a share by 10 to 60% of itself, and typically moves a centre by 0.1 eV, or by 0.3 for an early metal's d and 0.7 for a metal's p."}, "notes": ["Our DFT code projects the states on free atoms' orbitals, made orthogonal by Löwdin's method, and our own script averages over energy, so counts and shares are approximate.", "A shell's centre is the mean energy of the middle 80% of its filled states, over all its element's atoms, and its marks are the means around their 10% and 90% points. Its count includes its share of the bonds, so a formally empty shell has one too.", "Energies are from the Fermi level, and states are counted down to −12 eV, or −17 for Sc 3d and Al 3p. A shell may have gaps between its marks, so its centre is a mean and needn't be a level. Weight in a distant band can pull a mark far out, and the centre too.", "Densities of states are of both spins, and are converged to about 5%, except beside narrow peaks and in dips. Those at the Fermi level are averaged over about 0.1 eV, so beside a steep edge they take in its tail.", "The rest of the states lies in shells that aren't named, such as most elements' outer s, or in no orbital, as between the atoms. Most metals' empty p shells aren't projected on, so their neighbours' counts and shares take in part of that weight.", "The d shell of Sc is wide enough to take in part of the neighbours' states, so its weight in the filled states and at the Fermi level can be too high."], "values": {"filled_shells": {"Sc 3d": {"electrons_per_atom": 1.8, "centre_eV": -2.11, "lower_mark_eV": -5.3, "upper_mark_eV": -0.2}, "Rh 4d": {"electrons_per_atom": 8.5, "centre_eV": -3.16, "lower_mark_eV": -4.8, "upper_mark_eV": -1.6}, "Al 3p": {"electrons_per_atom": 2.3, "centre_eV": -3.22, "lower_mark_eV": -6.6, "upper_mark_eV": -0.6}}, "states_at_the_fermi_level_per_eV_per_atom": 0.33, "mean_states_per_eV_per_atom_in_ranges_from_the_fermi_level": {"−1.5 to 0 eV": 0.51, "−0.3 to 0 eV": 0.5, "0 to 0.3 eV": 0.31, "0 to 1.5 eV": 0.6}, "shares_at_the_fermi_level_percent": {"Sc 3d": 41, "Al 3p": 31, "Rh 4d": 18, "the rest": 10}, "states_at_the_fermi_level_per_eV_per_atom_of_its_element": {"Sc 3d": 0.54, "Rh 4d": 0.24, "Al 3p": 0.2}}, "structure": {"cell": {"a": 14.52, "b": 7.055, "c": 5.313}, "sites": [["Sc", "4c", 0.0992, 0.25, 0.228], ["Sc", "4c", 0.3634, 0.25, 0.955], ["Rh", "4c", 0.1885, 0.25, 0.6933], ["Rh", "4c", 0.4263, 0.25, 0.4866], ["Al", "8d", 0.0396, 0.0563, 0.741], ["Al", "8d", 0.2133, 0.5473, 0.9263]], "relaxed_in": "r²SCAN", "starting_structure": "a calculated one from the Alexandria database"}, "ground_state": {"method": "r²SCAN", "program": "our DFT code", "energy_above_hull_meV_per_atom": 48, "magnetic_order": "none"}, "notes_on_the_results": {"notes": ["Within 1.5 eV of the Fermi level the density of states, per eV and atom and averaged over about 0.1 eV, is highest (0.92) at the upper end of that range. Within 1.5 eV of the Fermi level it is lowest (0.30) at +0.10 eV."]}, "run_times": {"this_property": ["Our DFT code, r²SCAN single point with density of states (32 atoms, 105 k-points, 650-point k-mesh for the density of states): 2.6 min on 16 vCPUs (Intel Xeon)."]}}